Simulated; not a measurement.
{"formula": "Sr3Mg2Sn4", "space_group": "C2/m", "property": "optical response and colour of a metal", "method": {"name": "r²SCAN", "program": "dft", "known_error": "In our tests on 21 metals, its reflectance near 633 nm missed the measured one by 4 percentage points in the median, but by 19 to 28 in copper, TiN and AuAl₂, and in an earlier test by 38 in VN."}, "notes": ["The spectrum is that of independent particles, without local fields or spin–orbit coupling. The free electrons' damping isn't calculated, but taken as 0.1 eV. The transitions between bands are smeared by 0.1 eV, and their lifetimes, which would smooth peaks and dips, are left out.", "A reflectance is a flat surface's at normal incidence, and the colour is that of its mirror reflection in daylight. They and ε are means over polarisations. The film is free-standing and has that mean ε, and the sunlight is AM1.5G. The sphere is far smaller than the wavelength, and a value for a range is a mean over photon energy.", "The lowest plasmon is taken as the first energy at which ε₁ rises through zero with an ε₂ under 2, or under 5 if that zero is sharp. The strongest peak of energy loss can lie far higher. Over 8 eV ε₁ often grazes zero, so the plasmon can be many eV wide, and another zero could have counted. Its energy hasn't been tested against measurement."], "values": {"unscreened_plasma_energy_of_free_electrons_eV": 2.26, "least_unscreened_plasma_energy_over_polarisations_eV": 1.56, "polarisation_of_plasmon_and_onset": "in the direction in which the crystal conducts best", "lowest_plasmon_eV": 11.54, "interband_onset_eV": null, "reflectance_percent": {"450 nm": 53, "550 nm": 51, "633 nm": 50, "650 nm": 49}, "permittivity_at_633_nm": {"ε1": 13, "ε2": 22}, "interband_ε2": {"0.5 eV": 6.7, "0.75 eV": 7.0, "1 eV": 9.3, "1.25 eV": 10, "1.5 eV": 14, "2 eV": 22, "3 eV": 18, "5 eV": 5.0}, "colour_CIELAB": {"L*": 76, "a*": 0, "b*": -3, "C*": 3}, "sunlight_absorbed_by_an_opaque_piece_percent": 53, "daylight_through_a_10_nm_film_percent": 21, "width_of_hyperbolic_range_eV": 0.0, "absorption_of_a_small_sphere_in_water_um2_per_um3": {"400 to 700 nm": 11, "700 to 1350 nm": 3.1}, "mean_interband_ε2_from_800_to_2500_nm": 9.5}, "structure": {"cell": {"a": 12.773, "b": 4.773, "c": 9.424, "beta": 105.46}, "sites": [["Sr", "2a", 0, 0, 0], ["Sr", "4i", 0.3881, 0, 0.299], ["Mg", "4i", 0.3021, 0, 0.6274], ["Sn", "4i", 0.0799, 0, 0.404], ["Sn", "4i", 0.2915, 0, 0.9335]], "relaxed_in": "r²SCAN", "starting_structure": "a calculated one from the Alexandria database"}, "ground_state": {"method": "r²SCAN", "program": "dft", "energy_above_hull_meV_per_atom": 18, "magnetic_order": "none"}, "notes_on_the_results": {"notes": ["The free electrons' plasma energy is 2.26 eV (2.7 at 32° from a, 2.4 along b and 1.6 at 47° from c). The plasmon is given for light polarised in the direction in which the crystal conducts best. That polarisation's ε₁ first rises through zero at 0.51 eV, but with an ε₂ of 15 that is too damped to count as a plasmon. The lowest zero that is sharp, or has little loss, is the plasmon at 11.54 eV.", "Up to 8 eV, the mean ε₂ of the transitions between bands has a local peak of 22 at 2.0 eV. For light polarised in the direction in which the crystal conducts best, the ε₂ of the transitions between bands is already over 1 at 0.3 eV, the lowest energy that is looked at, so no onset is given. A clear window, in which it stays under 1 just above the plasmon, is looked for only where the plasmon lies under 5 eV.", "At 633 nm, by axis, ε is 11 + 24i along a, 12 + 21i perpendicular to the ab plane and 16 + 20i along b. Depending on the polarisation, the reflectance runs from 44 to 56%, a contrast of 12 points.", "The absorption of a small sphere of it in water has no strong, clear peak between 0.5 and 5 eV, but rises to 114 μm² per μm³ by 5 eV. The sphere's plasmon needs ε₁ near −3.5 and a small ε₂.", "From 2.17 eV to 3.15 eV, ε₁ is negative for one polarisation and positive for another, and that is the widest of several such stretches. But to count as hyperbolic it has to be larger in size than ε₂ in both, and no such range is 0.05 eV wide. Within that stretch it comes nearest at 2.84 eV, where ε is −4.0 + 16i at 25° from a and 5.0 + 20i at 41° from c."]}, "run_times": {"this_property": ["r²SCAN single point with independent-particle optics (9 atoms, 240 k-points, 144 bands, k·p interpolation between the k-points): 49 s on 16 vCPUs (AMD EPYC)."]}}